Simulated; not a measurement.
{"formula": "YPdP", "space_group": "Pnma", "property": "optical response and colour of a metal", "method": {"name": "r²SCAN", "program": "dft", "known_error": "In our tests on 21 metals, its reflectance near 633 nm missed the measured one by 4 percentage points in the median, but by 19 to 28 in copper, TiN and AuAl₂, and in an earlier test by 38 in VN."}, "notes": ["The spectrum is that of independent particles, without local fields or spin–orbit coupling. The free electrons' damping isn't calculated, but taken as 0.1 eV. The transitions between bands are smeared by 0.1 eV, and their lifetimes, which would smooth peaks and dips, are left out.", "A reflectance is a flat surface's at normal incidence, and the colour is that of its mirror reflection in daylight. They and ε are means over polarisations. The film is free-standing and has that mean ε, and the sunlight is AM1.5G. The sphere is far smaller than the wavelength, and a value for a range is a mean over photon energy."], "caution": "Some of these results are doubtful; see the notes after them.", "values": {"unscreened_plasma_energy_of_free_electrons_eV": null, "polarisation_of_plasmon_and_onset": "none, as they are those of the mean ε", "lowest_plasmon_eV": null, "interband_onset_eV": null, "reflectance_percent": {"450 nm": 46, "550 nm": 46, "633 nm": 46, "650 nm": 45}, "permittivity_at_633_nm": {"ε1": 15, "ε2": 16}, "interband_ε2": {"0.5 eV": 7.2, "0.75 eV": 11, "1 eV": 12, "1.25 eV": 9.6, "1.5 eV": 12, "2 eV": 16, "3 eV": 14, "5 eV": 8.0}, "colour_CIELAB": {"L*": 73, "a*": 0, "b*": 0, "C*": 0}, "sunlight_absorbed_by_an_opaque_piece_percent": 56, "daylight_through_a_10_nm_film_percent": 25, "width_of_hyperbolic_range_eV": 0.0, "absorption_of_a_small_sphere_in_water_um2_per_um3": {"400 to 700 nm": 10, "700 to 1350 nm": 2.8}, "mean_interband_ε2_from_800_to_2500_nm": 10}, "structure": {"cell": {"a": 6.951, "b": 4.009, "c": 7.73}, "sites": [["Y", "4c", 0.0297, 0.25, 0.1893], ["Pd", "4c", 0.1509, 0.25, 0.5613], ["P", "4c", 0.2509, 0.25, 0.8786]], "relaxed_in": "r²SCAN", "starting_structure": "a calculated one from the Alexandria database"}, "ground_state": {"method": "r²SCAN", "program": "dft", "energy_above_hull_meV_per_atom": 8, "magnetic_order": "none"}, "notes_on_the_results": {"notes": ["In this method it is a semimetal, whose few free carriers depend on how the Fermi level is smeared. Their plasma energy comes out about 0.6 eV (0.4 along a, 0.9 along b and 0.6 along c), which is too rough to count as a value, and the plasmon gets none either.", "Up to 8 eV, the mean ε₂ of the transitions between bands has local peaks of 12 at 0.9 eV and 17 at 2.2 eV. It is already over 1 at 0.3 eV, the lowest energy that is looked at, so no onset is given.", "At 633 nm, depending on the polarisation, it reflects 45% along a, 43% along b and 49% along c, a contrast of 7 points by the unrounded values.", "The absorption of a small sphere of it in water has no strong, clear peak between 0.5 and 5 eV, but rises to 50 μm² per μm³ by 5 eV. The sphere's plasmon needs ε₁ near −3.5 and a small ε₂.", "From 4.99 eV to 5.63 eV, ε₁ is negative for one polarisation and positive for another, and that is the widest of several such stretches. But to count as hyperbolic it has to be larger in size than ε₂ in both, and no such range is 0.05 eV wide. Within that stretch it comes nearest at 5.28 eV, where ε is −0.33 + 7.5i along a, 0.89 + 7.7i along b and 1.8 + 8.0i along c.", "The remaining notes are on the crystal's structure and ground state.", "The crystal lies 8 meV per atom above another structure of this formula, one built by analogy with a form of YNiP, in space group P6_3/mmc.", "The ground state's bands, in r²SCAN, touch or overlap only slightly, and that functional can close a real gap."]}, "run_times": {"this_property": ["r²SCAN single point with independent-particle optics (12 atoms, 300 k-points, 150-point k-mesh for the optics, 172 bands, k·p interpolation between the k-points): 2.0 min on 4 vCPUs (AMD EPYC)."]}}